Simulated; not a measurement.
{"material": "amorphous Si₆₁Ca₂₀La₁₉ oxide", "nominal_atomic_percent": {"Ca": 7.39, "La": 7.02, "O": 63.03, "Si": 22.55}, "how_its_cells_were_made": "The learned potential PET-MAD-S 1.6 cooled 6 melts of about 101 atoms (starting temperature 3600 to 4300 K) at 79 to 94 K/ps, with its pressure corrected to DFT's, to 45% of their starting temperature, and then to 300 K in a few ps. VASP, in r²SCAN+rVV10 without spin, then relaxed each glass's atoms and volume at 0 K. Springs kept the hot anions from pairing. So fast a quench leaves more disorder than a real glass has, and the composition may really crystallise or unmix.", "cell": "Number 5 of 6. One cell's values scatter about the glass's.", "atoms_in_the_cell": {"Ca": 7, "La": 8, "O": 65, "Si": 23}, "structure": {"method": "A learned potential's quench, last relaxed in r²SCAN+rVV10 by our DFT code.", "cubic_cell_side_angstrom": 11.262, "positions_angstrom": {"Ca": [[7.26, 6.31, 5.68], [9.25, 1.95, 4.83], [6.27, 4.62, 10.85], [1.06, 3.82, 5.25], [4.34, 4.21, 7.57], [9.71, 3.23, 0.51], [4.29, 8.27, 7.66]], "La": [[6.77, 11.11, 7.65], [9.25, 9.37, 4.21], [3.3, 0.67, 6.91], [0.49, 9.44, 7.04], [4.2, 2.54, 2.23], [2.09, 5.74, 10.41], [8.92, 3.66, 8.24], [9.3, 9.76, 10.97]], "O": [[3.21, 1.72, 11.16], [4.5, 6.02, 3.31], [4.16, 5.04, 0.81], [8.32, 7.72, 9.56], [6.86, 2.72, 4.44], [10.71, 10.75, 9.23], [0.22, 8.41, 4.64], [6.33, 0.38, 2.44], [0.55, 1.35, 10.99], [5.92, 6.46, 9.41], [2.33, 7.98, 6.46], [11.04, 3.34, 7.19], [4.66, 3.36, 9.64], [7.38, 5.08, 3.68], [8.69, 0.35, 3.54], [4.64, 10.12, 1.29], [9.23, 5.39, 6.48], [1.34, 3.94, 9.34], [7.64, 2.83, 10.31], [11.03, 7.36, 2.36], [4.89, 10.22, 6.35], [7.61, 0.12, 9.84], [1.76, 9.06, 2.55], [6.3, 3.45, 1.93], [8.25, 9.83, 1.79], [3.03, 5.51, 5.59], [6.44, 6.3, 1.57], [7.89, 7.51, 3.67], [6.37, 8.57, 11.07], [0.25, 1.94, 4.6], [5.34, 9.51, 3.78], [11.09, 10.09, 1.0], [4.62, 0.75, 8.93], [6.49, 4.34, 6.64], [5.19, 2.07, 6.45], [7.31, 9.79, 5.62], [0.62, 5.96, 6.56], [4.22, 7.59, 1.15], [10.41, 6.21, 8.7], [0.1, 5.12, 0.75], [8.29, 1.04, 0.87], [1.57, 8.01, 9.86], [2.14, 10.56, 10.73], [10.0, 2.11, 9.53], [2.96, 6.03, 8.1], [5.7, 1.45, 11.23], [10.16, 7.26, 11.15], [7.83, 2.04, 6.74], [1.87, 0.42, 1.75], [1.64, 11.05, 5.61], [8.68, 5.14, 10.28], [2.57, 9.92, 8.26], [6.35, 8.96, 8.45], [9.94, 7.94, 6.77], [1.11, 1.4, 8.45], [4.01, 8.91, 10.19], [1.92, 6.56, 3.5], [2.78, 4.01, 3.55], [8.99, 5.89, 1.76], [2.39, 3.06, 7.01], [5.55, 7.74, 5.81], [0.08, 10.87, 3.44], [8.89, 3.12, 2.76], [4.02, 0.59, 3.34], [10.33, 11.09, 5.76]], "Si": [[7.69, 6.32, 2.65], [6.55, 2.83, 6.06], [7.9, 0.09, 2.19], [2.47, 9.33, 9.76], [6.65, 7.86, 9.58], [10.34, 6.41, 7.03], [1.96, 0.7, 0.17], [0.97, 7.88, 3.36], [4.8, 6.2, 1.72], [1.12, 3.03, 8.04], [4.54, 1.82, 10.11], [9.37, 6.52, 9.91], [2.2, 6.44, 6.72], [5.79, 9.26, 5.33], [0.89, 10.4, 2.13], [10.47, 6.35, 1.25], [11.15, 1.0, 9.5], [3.09, 5.54, 3.94], [0.34, 0.36, 4.86], [7.3, 1.36, 10.82], [7.39, 3.53, 3.1], [5.02, 10.74, 2.77], [4.84, 8.85, 0.33]]}}, "density": {"method": "The volume that VASP's r²SCAN+rVV10 gave after the learned potential's quench.", "known_error": "It was 4% from the measured density (root mean square) in 45 oxide glasses and dense films.", "g_per_cm3": 3.58}, "thermal_conductivity": {"method": "Calculated by the harmonic theory of Allen and Feldman, in r²SCAN+rVV10 without spin, by our plane-wave PAW DFT code. That relaxed the cell's atoms again at its volume, to 0.003 eV/Å, and found its force constants by perturbation theory, at 500 eV and Γ. They were interpolated to 4×4×4 wavevectors, with the long-ranged forces of the Born charges. A mode's diffusivity sums its couplings to the others by the heat flux, and we gave that sum's delta function a Gaussian's standard deviation of 1.2 meV, which is four spacings of the lower half of the modes. The modes have Bose–Einstein statistics, and the structure is frozen at every temperature. Anharmonicity, the long free paths of sound waves, any electrons' heat and a film's interfaces are left out.", "known_error": "It usually reads low, and it failed its check on films. For about 55 bulk oxide glasses at room temperature, it gave a median 0.8 of the measured value, and 0.65 to 1.1 for eight in ten. About a quarter of those were measured as diffusivities, which we multiplied by our own heat capacities. For 19 oxide and nitride films the median was 0.8 too, but that range was 0.5 to 1.6, and it predicted the changes between one laboratory's films no better than assuming none. In–Zn and In–Ga–Zn oxides read 0.45 to 0.75, and no oxide of Hf or Zr could be checked. Other temperatures are nearly unchecked, and the cold values can be much lower still, as Si₃N₄'s was at 100 K.", "at_300_k_w_per_m_k": 0.686, "along_x_y_and_z_at_300_k_w_per_m_k": [0.673, 0.64, 0.746], "by_temperature_w_per_m_k": {"100 K": 0.372, "150 K": 0.497, "200 K": 0.582, "250 K": 0.642, "300 K": 0.686, "400 K": 0.746, "500 K": 0.784, "600 K": 0.808}}, "dielectric_response": {"method": "Perturbation theory in r²SCAN+rVV10 by our DFT code, on a shifted 2×2×2 mesh, with the ions' part from the harmonic modes at Γ. One soft mode can dominate that part in a cell.", "known_error": "These weren't themselves checked against measurements. In 356 oxide cells both constants were a median 2% above those of a method in VASP, whose static constant erred by about 25% against measured oxides. That one was 1.6 to 1.8 times too high for five of nine films with much La or Zr, and only 0.4 to 0.6 of the four highest measured constants, those of Nb₂O₅, SrTa₂O₆, LaLuO₃ and a bismuth borate.", "electronic_dielectric_constant": 2.85, "static_dielectric_constant": 9.71, "mean_born_charges_e": {"Ca": 2.39, "La": 3.94, "O": -1.87, "Si": 3.18}}, "run_times": ["r²SCAN+rVV10 relaxation, perturbation theory with a field and Allen–Feldman sums in our DFT code (103 atoms): 504 s on 16 vCPUs (AMD EPYC)."]}